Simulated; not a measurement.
{"formula": "NaTaS2", "space_group": "P6_3/mmc", "property": "orbital make-up of the electronic states", "method": {"name": "r²SCAN, with Löwdin's projections of the states", "program": "our DFT code", "known_error": "In our tests on 61 crystals, our DFT code and VASP agreed within 0.05 eV on a centre and 1 point on a share nine times in ten, but another choice of orbitals often changes a share by 10 to 60% of itself, and typically moves a centre by 0.1 eV, or by 0.3 for an early metal's d and 0.7 for a metal's p."}, "notes": ["Our DFT code projects the states on free atoms' orbitals, made orthogonal by Löwdin's method, and our own script averages over energy, so counts and shares are approximate.", "A shell's centre is the mean energy of the middle 80% of its filled states, over all its element's atoms, and its marks are the means around their 10% and 90% points. Its count includes its share of the bonds, so a formally empty shell has one too.", "Energies are from the valence-band top, and states are counted down to −17 eV. A shell may have gaps between its marks, so its centre is a mean and needn't be a level. Weight in a distant band can pull a mark far out, and the centre too.", "The shares of the highest filled and the lowest empty state are means over any states that are degenerate with them. Those within 0.3 eV can differ, since a flatter band nearby can outweigh that state.", "The rest of the states lies in shells that aren't named, such as most elements' outer s, or in no orbital, as between the atoms. At the lowest empty state it is so large that the named shells are a poor description. Most metals' empty p shells aren't projected on, so their neighbours' counts and shares take in part of that weight.", "These states are calculated without spin–orbit coupling, which would split Ta 5d."], "values": {"filled_shells": {"Ta 5d": {"electrons_per_atom": 4.0, "centre_eV": null, "lower_mark_eV": null, "upper_mark_eV": -0.9}, "S 3p": {"electrons_per_atom": 4.7, "centre_eV": -4.79, "lower_mark_eV": -6.8, "upper_mark_eV": -3.2}}, "shares_within_0.3_eV_of_the_valence_band_top_percent": {"Ta 5d": 73, "S 3p": 21, "the rest": 7}, "shares_within_0.3_eV_of_the_conduction_band_bottom_percent": {"Ta 5d": 48, "S 3p": 14, "the rest": 38}, "shares_of_the_highest_filled_state_percent": {"Ta 5d": 72, "S 3p": 22, "the rest": 6}, "shares_of_the_lowest_empty_state_percent": {"Ta 5d": 47, "S 3p": 13, "the rest": 40}}, "structure": {"cell": {"a": 3.391, "c": 14.186}, "sites": [["Na", "2a", 0, 0, 0], ["Ta", "2b", 0, 0, 0.25], ["S", "4f", "1/3", "2/3", 0.1405]], "relaxed_in": "r²SCAN", "starting_structure": "a calculated one from the Alexandria database"}, "ground_state": {"method": "r²SCAN", "program": "our DFT code", "energy_above_hull_meV_per_atom": 0, "magnetic_order": "none"}, "notes_on_the_results": {"notes": ["Part of Ta 5d lies far down, among the s bands, which pull its lower mark down to −10.0 eV, and can pull its centre too, which comes out at −3.65 eV, so neither is given as a value.", "The remaining notes are on the crystal's structure and ground state.", "At its size, the gap in r²SCAN is typically 20 to 40% too narrow, by our tests, and can be under half the real one."]}, "run_times": {"this_property": ["Our DFT code, r²SCAN single point with density of states (8 atoms, 300 k-points, 1,444-point k-mesh for the density of states): 4 s on 16 vCPUs (AMD EPYC)."]}}